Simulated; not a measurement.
{"formula": "CsRb3Ag2As2", "space_group": "Pm", "property": "band gap under pressure", "method": {"name": "r²SCAN+rVV10, from cells of slightly less and more volume with the shape and atoms relaxed, at 0 K", "program": "dft", "known_error": "In our tests of r²SCAN on nine mostly stiff crystals without moments, the gap's dE/d ln V was on average 1.0 eV from the measured one and its dE/dP 7 meV per GPa, though a soft crystal's error per GPa can be many times that."}, "notes": ["The remaining notes are on the crystal's structure and ground state.", "The gap in r²SCAN+rVV10 is typically 20 to 30% too narrow, by our tests."], "caution": "Some of these results are doubtful; see the notes after them.", "structure": {"cell": {"a": 6.518, "b": 6.178, "c": 6.8, "beta": 105.41}, "sites": [["Cs", "1a", 0, 0, 0], ["Rb", "1a", 0.3497, 0, 0.6659], ["Rb", "1b", 0.0752, 0.5, 0.3651], ["Rb", "1b", 0.7314, 0.5, 0.7003], ["Ag", "2c", 0.5421, 0.2505, 0.1853], ["As", "1a", 0.7801, 0, 0.4431], ["As", "1b", 0.3004, 0.5, 0.9299]], "relaxed_in": "r²SCAN+rVV10", "starting_structure": "a calculated one from the Open Quantum Materials Database"}, "values": {"gap_slope_with_pressure_meV_per_GPa": null, "gap_slope_with_log_volume_eV": null, "least_direct_gap_slope_with_log_volume_eV": null, "hydrostatic_bulk_modulus_GPa": 21.7}, "ground_state": {"method": "r²SCAN+rVV10", "program": "dft", "energy_above_hull_meV_per_atom": 5, "band_gap_eV": 1.3, "magnetic_order": "none"}, "notes_on_the_results": {"notes": ["With 2% less and more volume (steps of 0.02 in ln V), and the shape and atoms relaxed, the pressure changes by +0.46 and −0.41 GPa, which is a bulk modulus of 21.7 GPa. Each 1% of volume changes a by 0.30%, b by 0.42% and c by 0.31%, and the angles too.", "The r²SCAN+rVV10 gap changes by +2 meV when squeezed and by −15 meV when stretched. Those make no single slope. The squeezed side alone gives a dE/d ln V of −0.12 eV and the stretched side −0.76, and neither counts as a result.", "The least direct gap changes by +2 meV when squeezed and by −15 meV when stretched. Those make no single slope. The squeezed side alone gives a dE/d ln V of −0.12 eV and the stretched side −0.76, and neither counts as a result."]}, "run_times": {"this_property": ["r²SCAN+rVV10 relaxation in a fixed cell, 9 runs (8 atoms, 150 k-points): from 18 s to 33 s (both of those: 3 steps) on 16 vCPUs (Intel Xeon), summing to 3.9 min.", "r²SCAN+rVV10 single point with band energies, 3 runs (8 atoms, 36 k-points): from 32 s (bands at 46 k-points) to 38 s (bands at 59 k-points) on 4 vCPUs (Intel Xeon), summing to 1.8 min.", "Together these used 70 vCPU-minutes."]}}